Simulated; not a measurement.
{"formula": "Ca2Fe2O7", "space_group": "Imma", "property": "magnetic moments under pressure", "method": {"name": "r²SCAN+U (U = 2.5 eV on Fe), from cells of slightly less and more volume with the shape and atoms relaxed, at 0 K", "program": "dft", "known_error": "In our tests of r²SCAN on three strongly magnetic metals, the net moment's fall with pressure was within 12% of the measured one in two of them, but three times too small in YFe₂, and in 29 crystals whose d ln m/d ln V was 1 or more, another meta-GGA found no magnetic order in half, and typically differed by a factor of two in the rest."}, "notes": ["The remaining notes are on the crystal's structure and ground state.", "r²SCAN+U can choose the wrong magnetic order, or give one to a crystal that really has none."], "caution": "The crystal's structure or ground state is in some doubt; see the notes after the results.", "structure": {"cell": {"a": 6.95, "b": 9.746, "c": 7.17}, "sites": [["Ca", "4a", 0, 0, 0], ["Ca", "4c", 0.25, 0.25, 0.25], ["Fe", "4b", 0, 0, 0.5], ["Fe", "4d", 0.25, 0.25, 0.75], ["O", "4e", 0, 0.25, 0.8482], ["O", "8h", 0, 0.091, 0.2796], ["O", "16j", 0.2032, 0.1192, 0.5666]], "relaxed_in": "r²SCAN+U (U = 2.5 eV on Fe)", "starting_structure": "a guess, made by putting other elements into another crystal's structure, and relaxing or resizing it with learned potentials"}, "values": {"log_moment_slope_with_log_volume": 0.96, "hydrostatic_bulk_modulus_GPa": 146}, "ground_state": {"method": "r²SCAN+U", "program": "dft", "energy_above_hull_meV_per_atom": 135, "magnetic_order": "antiferromagnetic", "kind_of_order_is_decided_in_this_method": false}, "notes_on_the_results": {"notes": ["With 2% less and more volume (steps of 0.02 in ln V), and the shape and atoms relaxed, in the same magnetic order, the pressure changes by +3.07 and −2.79 GPa, which is a bulk modulus of 146 GPa. Each 1% of volume changes a by 0.33%, b by 0.34% and c by 0.33%.", "The integral of the spin density's size, which is 0.66 μB per atom, changes by −1.90% when squeezed and by +1.95% when stretched, so d ln m/d ln V is 0.96.", "The remaining notes are on the crystal's structure and ground state.", "The magnetic order is undecided, since the lowest states are too close to rank with confidence.", "In its magnetic order, a distortion shifts atoms by up to 0.02 Å, which is averaged out in the structure that is given.", "The crystal comes out as a metal with its U, which suits insulators: a U favours moments, and an order of charges or orbitals that would open a gap can be missed."]}, "run_times": {"this_property": ["r²SCAN+U relaxation in a fixed cell, 7 runs (22 atoms, 7×7×7 k-mesh, spin-polarised): from 66 s (3 steps) to 3.2 min (4 steps) on 16 vCPUs (AMD EPYC), summing to 12 min."]}}